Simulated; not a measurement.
{"formula": "CsCu2Br2Cl", "space_group": "Cmcm", "property": "band gap", "method": {"name": "HSE06, without phonons or spin–orbit coupling, but for the values that name the coupling", "program": "dft", "known_error": "In our tests on 80 compounds of Cu or Ag, HSE06 missed the measured gap by 0.35 eV on average, and was usually too narrow."}, "notes": ["The remaining notes are on the crystal's structure and ground state.", "r²SCAN binds monovalent Cu in halides too weakly against divalent Cu and the metal, by 0.3 to 0.5 eV for each Cu atom in our tests against measurement. So it makes the real CuCl, CuBr and CuI unstable, and halides with less Cu too stable."], "values": {"band_gap_eV": 3.28, "gap_type": "direct", "valence_top_at": "Γ", "conduction_bottom_at": "Γ", "least_direct_gap_eV": 3.28, "band_gap_with_spin_orbit_eV": 3.26}, "structure": {"cell": {"a": 9.703, "b": 11.875, "c": 5.582}, "sites": [["Cs", "4c", 0, 0.1705, 0.25], ["Cu", "8e", 0.3648, 0, 0], ["Br", "8g", 0.2232, 0.8782, 0.25], ["Cl", "4c", 0, 0.6224, 0.25]], "relaxed_in": "r²SCAN+rVV10", "starting_structure": "a calculated one from the Open Quantum Materials Database"}, "ground_state": {"method": "r²SCAN+rVV10", "program": "dft", "energy_above_hull_meV_per_atom": 21, "band_gap_eV": 1.95, "magnetic_order": "none"}, "notes_on_the_results": {"notes": ["The gap with spin–orbit coupling is HSE06's, less the 0.02 eV that the coupling takes from the gap in r²SCAN on this structure."]}, "run_times": {"this_property": ["HSE06 single point with band energies (12 atoms, 36 k-points, bands at 4 k-points): 38 s on 16 vCPUs (Intel Xeon).", "r²SCAN single point, 2 runs (12 atoms): 13 s (32 k-points) and 30 s (120 k-points) on 4 vCPUs (Intel Xeon).", "r²SCAN single point with band energies, 2 runs (12 atoms, 32 k-points): 11 s (bands at 4 k-points) and 25 s (bands at 55 k-points) on 4 vCPUs (Intel Xeon).", "r²SCAN+SOC single point with band energies (12 atoms, 32 k-points, with a search for the band edges over many further k-points): 15 s on 16 vCPUs (Intel Xeon).", "Together these used 19 vCPU-minutes.", "Of these, the runs added for a study of the band edges with spin–orbit coupling (methods run: r²SCAN, r²SCAN+SOC) used 9.3 vCPU-minutes.", "A calculation may also rest on runs that weren't added for it."]}}